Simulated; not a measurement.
{"formula": "Cu2Ag3Zn4", "space_group": "C2/m", "property": "orbital make-up of the electronic states", "method": {"name": "r²SCAN, with Löwdin's projections of the states", "program": "our DFT code", "known_error": "In our tests on 61 crystals, our DFT code and VASP agreed within 0.05 eV on a centre and 1 point on a share nine times in ten, but another choice of orbitals often changes a share by 10 to 60% of itself, and typically moves a centre by 0.1 eV, or by 0.3 for an early metal's d and 0.7 for a metal's p."}, "notes": ["Our DFT code projects the states on free atoms' orbitals, made orthogonal by Löwdin's method, and our own script averages over energy, so counts and shares are approximate.", "A shell's centre is the mean energy of the middle 80% of its filled states, over all its element's atoms, and its marks are the means around their 10% and 90% points. Its count includes its share of the bonds, so a formally empty shell has one too.", "In our tests against measurement (in arXiv:1505.05245 and arXiv:2007.11150), r²SCAN put the d states of Zn and Cd 1.6 to 3.2 eV too high.", "Energies are from the Fermi level, and states are counted down to −12 eV, or −17 for Zn 3d. A shell may have gaps between its marks, so its centre is a mean and needn't be a level. Weight in a distant band can pull a mark far out, and the centre too.", "Densities of states are of both spins, and are converged to about 5%, except beside narrow peaks and in dips. Those at the Fermi level are averaged over about 0.1 eV, so beside a steep edge they take in its tail."], "caution": "Some of these results are doubtful; see the notes after them.", "structure": {"cell": {"a": 9.682, "b": 3.042, "c": 9.247, "beta": 107.53}, "sites": [["Cu", "4i", 0.3287, 0, 0.7846], ["Ag", "2a", 0, 0, 0], ["Ag", "4i", 0.3418, 0, 0.434], ["Zn", "4i", 0.0188, 0, 0.3201], ["Zn", "4i", 0.3279, 0, 0.1156]], "relaxed_in": "r²SCAN", "starting_structure": "a calculated one from the Alexandria database"}, "values": {"filled_shells": {"Cu 3d": {"electrons_per_atom": 9.8, "centre_eV": -3.06, "lower_mark_eV": -4.4, "upper_mark_eV": -2.4}, "Ag 4d": {"electrons_per_atom": 9.9, "centre_eV": -5.31, "lower_mark_eV": -6.6, "upper_mark_eV": -3.8}, "Zn 3d": {"electrons_per_atom": 10.0, "centre_eV": -7.77, "lower_mark_eV": -8.2, "upper_mark_eV": -7.1}}, "states_at_the_fermi_level_per_eV_per_atom": 0.23, "mean_states_per_eV_per_atom_in_ranges_from_the_fermi_level": {"−1.5 to 0 eV": 0.28, "−0.3 to 0 eV": 0.23, "0 to 0.3 eV": 0.23, "0 to 1.5 eV": 0.21}, "shares_at_the_fermi_level_percent": {"Cu 3d": 6, "Ag 4d": 5, "Zn 3d": 1, "the rest": 88}, "states_at_the_fermi_level_per_eV_per_atom_of_its_element": {"Cu 3d": 0.063, "Ag 4d": 0.035, "Zn 3d": 0.005}}, "ground_state": {"method": "r²SCAN", "program": "our DFT code", "energy_above_hull_meV_per_atom": 66, "magnetic_order": "none"}, "notes_on_the_results": {"notes": ["Within 1.5 eV of the Fermi level the density of states, per eV and atom and averaged over about 0.1 eV, is highest (0.33) at the lower end of that range. Within 1.5 eV of the Fermi level it is lowest (0.18) at +1.15 eV.", "The rest of the states lies in shells that aren't named, such as most elements' outer s, or in no orbital, as between the atoms. At the Fermi level it is so large that the named shells are a poor description. Most metals' empty p shells aren't projected on, so their neighbours' counts and shares take in part of that weight.", "The remaining notes are on the crystal's structure and ground state.", "The crystal's relaxation moved far from the starting structure."]}, "run_times": {"this_property": ["Our DFT code, r²SCAN single point with density of states (9 atoms, 12×12×12 k-mesh, 23×23×23 k-mesh for the density of states): 2.8 min on 16 vCPUs (AMD EPYC)."]}}